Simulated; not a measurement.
{"formula": "CsAg2Cl3", "space_group": "Immm", "property": "refractive index and optical absorption", "method": {"name": "r²SCAN+rVV10 by independent particles, moved to HSE06's gap, without excitons, local fields, phonons or spin–orbit coupling", "program": "dft", "known_error": "In our tests on 54 crystals with direct gaps over 1.2 eV, it missed the refractive index measured below the gap by 3% on average, while Abbe numbers were about a quarter too high, and absorption near the edge was often only half the measured."}, "notes": ["The onsets share the error of HSE06's gap. In our tests on 80 compounds of Cu or Ag, HSE06 missed the measured gap by 0.35 eV on average, and was usually too narrow.", "The remaining notes are on the crystal's structure and ground state.", "r²SCAN+rVV10 puts Cu's and Ag's filled d levels too high, so such a compound's gap is typically 1 to 2 eV too narrow, and can close."], "structure": {"cell": {"a": 4.416, "b": 5.539, "c": 13.489}, "sites": [["Cs", "2a", 0, 0, 0], ["Ag", "4i", 0, 0, 0.3099], ["Cl", "2c", 0.5, 0.5, 0], ["Cl", "4j", 0.5, 0, 0.2042]], "relaxed_in": "r²SCAN+rVV10", "starting_structure": "a calculated one, made by putting other elements into a structure from the Materials Project or the Crystallography Open Database and relaxing it with the learned potential PET-OMat"}, "values": {"refractive_index_at_long_wavelengths": 1.84, "electronic_permittivity": 3.37, "refractive_index_at_589_nm": 1.88, "refractive_index_at_589_nm_by_polarisation": {"along a": 1.85, "along b": 1.89, "along c": 1.89}, "birefringence_at_long_wavelengths": 0.037, "birefringence_at_589_nm": 0.043, "abbe_number": 30, "onset_of_direct_absorption_at_1_per_μm_eV": 3.8, "onset_above_band_gap_eV": 0.78, "onset_of_direct_absorption_at_10_per_μm_eV": 5.13, "direct_absorption_at_589_nm_per_μm": 0, "efficiency_of_an_ideal_solar_cell_0.5_μm_thick_by_direct_absorption_percent": 0.2}, "ground_state": {"method": "r²SCAN+rVV10", "program": "dft", "energy_above_hull_meV_per_atom": 7, "magnetic_order": "none"}, "notes_on_the_results": {"notes": ["Every transition is moved up by 1.05 eV, which makes the least direct gap 3.72 eV, as in HSE06. The band gap in HSE06 is 3.03 eV, and without phonons nothing is absorbed between the two.", "The transition across r²SCAN+rVV10's least direct gap, at Γ, is weak: its Kane energy 2|p|²/m is 0.80 eV, as a mean over polarisations (2.4 along a, 0.00 along b and 0.00 along c). The first transition at that point whose mean Kane energy is 1 eV or more lies 1.68 eV higher.", "Some polarisation reaches 1 per μm at 3.75 eV, and at 4.52 eV all of them do, a spread of 0.77 eV. By axis, it is first reached at 3.75 eV along a, 4.52 eV along b and 3.80 eV along c.", "Up to 11 eV, the mean ε₂, smoothed by 0.1 eV, has peaks of 2.0 at 6.1 eV and 4.5 at 9.1 eV.", "Sunlight (AM1.5G) offers 1.7 mA/cm² above the band gap of 3.03 eV, of which a film 500 nm thick on a mirror, with no reflection at its front, absorbs 0.1 by direct transitions. With only the radiative loss of a perfect absorber with that gap, a film's efficiency would be 0.2%. With so indirect a gap a real film also absorbs with a phonon's help, as silicon does, and could be far more efficient."]}, "run_times": {"this_property": ["HSE06 single point with band energies (6 atoms, 64 k-points, bands at 2 k-points): 13 s on 16 vCPUs (Intel Xeon).", "r²SCAN+rVV10 single point with independent-particle optics (6 atoms, 120 k-points, 60-point k-mesh for the optics, 65 bands, k·p interpolation between the k-points): 14 s on 4 vCPUs (AMD EPYC).", "r²SCAN+rVV10 single point with independent-particle optics (6 atoms, 120 k-points, 1 k-point for the optics, 14 empty bands): 12 s on 4 vCPUs (AMD EPYC).", "Together these used 5.2 vCPU-minutes."]}}